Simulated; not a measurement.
{"material": "amorphous B₅₀Si₃₆Al₈Ca₆ oxide", "nominal_atomic_percent": {"Al": 3.02, "B": 18.87, "Ca": 2.26, "O": 62.26, "Si": 13.58}, "how_its_cells_were_made": "The learned potential PET-MAD-S 1.6 cooled 6 melts of about 101 atoms (starting temperature 3900 to 4500 K) at 110 to 120 K/ps, with its pressure corrected to DFT's, to 45% of their starting temperature, and then to 300 K in a few ps. VASP, in r²SCAN+rVV10 without spin, then relaxed each glass's atoms and volume at 0 K. Springs kept the hot anions from pairing. So fast a quench leaves more disorder than a real glass has, and the composition may really crystallise or unmix.", "cell": "Number 2 of 6. One cell's values scatter about the glass's.", "atoms_in_the_cell": {"Al": 3, "B": 19, "Ca": 3, "O": 62, "Si": 13}, "structure": {"method": "A learned potential's quench, last relaxed in r²SCAN+rVV10 by our DFT code.", "cubic_cell_side_angstrom": 11.078, "positions_angstrom": {"Al": [[3.36, 7.08, 8.79], [0.95, 3.43, 5.7], [8.65, 6.44, 3.14]], "B": [[4.68, 3.37, 4.0], [4.46, 9.52, 0.44], [4.27, 10.2, 2.75], [10.17, 7.4, 1.04], [5.9, 2.24, 0.03], [1.03, 6.43, 7.49], [1.66, 1.47, 0.28], [10.32, 7.98, 4.61], [11.02, 2.85, 8.14], [0.4, 5.68, 10.93], [4.25, 8.51, 7.43], [9.23, 4.2, 5.02], [6.34, 6.19, 2.15], [9.26, 8.98, 6.57], [11.07, 0.75, 7.04], [1.62, 7.49, 1.32], [7.05, 4.2, 0.89], [2.07, 0.92, 5.86], [3.06, 5.26, 4.61]], "Ca": [[2.48, 3.87, 9.32], [3.02, 0.31, 8.78], [7.31, 9.33, 3.56]], "O": [[2.99, 6.62, 4.36], [2.76, 6.8, 1.45], [2.56, 9.09, 4.99], [9.29, 9.11, 7.94], [9.36, 6.52, 1.56], [6.94, 7.05, 3.01], [10.82, 5.96, 7.51], [9.22, 7.98, 3.84], [6.42, 2.41, 7.18], [4.52, 7.19, 7.46], [5.68, 2.79, 4.7], [10.4, 5.98, 10.12], [6.32, 2.05, 9.83], [10.34, 3.56, 5.45], [5.26, 6.51, 1.39], [6.66, 2.89, 0.98], [1.49, 8.8, 1.62], [1.26, 4.74, 10.97], [10.06, 8.68, 0.68], [0.5, 7.68, 4.13], [3.81, 6.21, 10.22], [4.08, 2.39, 8.47], [4.85, 10.09, 4.0], [7.56, 8.42, 0.22], [2.03, 4.66, 5.21], [4.24, 4.64, 4.26], [1.8, 1.69, 10.06], [10.17, 0.33, 6.11], [2.2, 2.28, 1.27], [6.97, 4.95, 2.05], [3.24, 10.07, 0.11], [8.31, 9.74, 5.83], [5.05, 8.77, 10.59], [6.87, 9.36, 8.92], [7.45, 4.77, 10.82], [7.68, 1.18, 5.31], [1.51, 7.24, 6.51], [1.59, 1.9, 5.13], [7.98, 3.81, 5.53], [4.63, 1.87, 0.43], [1.08, 0.27, 0.79], [1.07, 3.3, 7.5], [4.17, 2.64, 2.96], [1.9, 6.13, 8.5], [3.89, 4.33, 0.92], [4.77, 9.4, 6.49], [9.25, 5.23, 4.16], [8.27, 10.32, 1.9], [5.0, 9.7, 1.7], [3.01, 10.68, 2.61], [0.47, 6.86, 0.82], [8.11, 0.34, 7.84], [3.33, 8.91, 8.41], [10.24, 3.69, 8.87], [8.86, 10.44, 10.26], [10.63, 1.54, 8.06], [10.21, 8.28, 5.95], [8.38, 5.46, 8.47], [6.43, 6.82, 9.53], [5.87, 4.4, 8.75], [3.34, 0.39, 5.76], [1.33, 0.38, 6.95]], "Si": [[3.71, 2.8, 1.44], [8.54, 0.24, 6.28], [3.85, 10.0, 5.32], [9.97, 5.27, 8.72], [5.62, 2.78, 8.52], [1.88, 7.61, 5.0], [6.94, 2.62, 5.68], [6.52, 8.3, 10.1], [8.3, 10.12, 8.79], [7.03, 5.34, 9.36], [2.11, 10.25, 1.31], [3.91, 5.93, 0.7], [8.68, 9.58, 0.58]]}}, "density": {"method": "The volume that VASP's r²SCAN+rVV10 gave after the learned potential's quench.", "known_error": "It was 4% from the measured density (root mean square) in 45 oxide glasses and dense films.", "g_per_cm3": 2.15}, "thermal_conductivity": {"method": "Calculated by the harmonic theory of Allen and Feldman, in r²SCAN+rVV10 without spin, by our plane-wave PAW DFT code. That relaxed the cell's atoms again at its volume, to 0.003 eV/Å, and found its force constants by perturbation theory, at 500 eV and Γ. They were interpolated to 4×4×4 wavevectors, with the long-ranged forces of the Born charges. A mode's diffusivity sums its couplings to the others by the heat flux, and we gave that sum's delta function a Gaussian's standard deviation of 1.7 meV, which is four spacings of the lower half of the modes. The modes have Bose–Einstein statistics, and the structure is frozen at every temperature. Anharmonicity, the long free paths of sound waves, any electrons' heat and a film's interfaces are left out.", "known_error": "It usually reads low, and it failed its check on films. For about 55 bulk oxide glasses at room temperature, it gave a median 0.8 of the measured value, and 0.65 to 1.1 for eight in ten. About a quarter of those were measured as diffusivities, which we multiplied by our own heat capacities. For 19 oxide and nitride films the median was 0.8 too, but that range was 0.5 to 1.6, and it predicted the changes between one laboratory's films no better than assuming none. In–Zn and In–Ga–Zn oxides read 0.45 to 0.75, and no oxide of Hf or Zr could be checked. Other temperatures are nearly unchecked, and the cold values can be much lower still, as Si₃N₄'s was at 100 K.", "cautions": ["Some of these results are doubtful; see the notes after them."], "at_300_k_w_per_m_k": 0.656, "along_x_y_and_z_at_300_k_w_per_m_k": [0.694, 0.596, 0.677], "by_temperature_w_per_m_k": {"100 K": 0.356, "150 K": 0.468, "200 K": 0.548, "250 K": 0.608, "300 K": 0.656, "400 K": 0.725, "500 K": 0.772, "600 K": 0.806}, "notes_on_the_results": {"cautions": ["In this cell, some interpolated modes away from Γ are imaginary, and are left out."]}}, "dielectric_response": {"method": "Perturbation theory in r²SCAN+rVV10 by our DFT code, on a shifted 2×2×2 mesh, with the ions' part from the harmonic modes at Γ. One soft mode can dominate that part in a cell.", "known_error": "These weren't themselves checked against measurements. In 356 oxide cells both constants were a median 2% above those of a method in VASP, whose static constant erred by about 25% against measured oxides. That one was 1.6 to 1.8 times too high for five of nine films with much La or Zr, and only 0.4 to 0.6 of the four highest measured constants, those of Nb₂O₅, SrTa₂O₆, LaLuO₃ and a bismuth borate.", "electronic_dielectric_constant": 2.22, "static_dielectric_constant": 4.61, "mean_born_charges_e": {"Al": 2.63, "B": 2.14, "Ca": 2.32, "O": -1.57, "Si": 3.21}}, "run_times": ["r²SCAN+rVV10 relaxation, perturbation theory with a field and Allen–Feldman sums in our DFT code (100 atoms): 451 s on 16 vCPUs (AMD EPYC)."]}